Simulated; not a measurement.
{"formula": "Na4TlIn3O8", "space_group": "R-3m", "property": "lattice thermal conductivity", "of": {"temperature_K": 300}, "method": {"name": "the phonons' Boltzmann equation with three-phonon, four-phonon and isotope scattering, and wave-like tunnelling between branches, on forces from r²SCAN", "program": "The DFT code, phono3py 4.13 and FourPhonon 1.3, with our own scripts for the force constants", "known_error": "In our test of r²SCAN near 300 K on 44 crystals that are bonded in three dimensions, it lay typically 13% above single crystals' measured values and 50% above polycrystals', and one in ten was off by a factor of 2."}, "notes": ["Tl and In are ordered here on sites with like surroundings, over which a real sample may mix them at random. The conductivity is the ordered model's. Scattering by disorder is left out, so the disordered alloy's may be several times lower, above all where it mixes unlike masses.", "The conductivity is a mean over directions, for the perfect lattice as it is at 0 K, whether or not that survives to this temperature.", "The force constants were fitted to the forces in 84 randomly displaced supercells, with Born charges found by perturbation theory with r²SCAN.", "The strongest bonds set the cubic forces' share, which says little of a loosely held atom.", "The carriers' medians are weighted by the heat that each mode carries, and that of the free path needn't be the product of the other two. These medians follow whichever modes still carry the heat, so more scattering can raise them.", "Branches are counted from the lowest at each wavevector.", "The phonons' mesh has 441 wavevectors, and a listed mode's share of the heat is that of all its equivalent wavevectors together. The modes nearest Γ also stand for the longer waves that the mesh misses, so their shares, and those of the lowest frequencies, depend on the mesh.", "Tunnelling between branches is in the conductivity, and is left out of the shares of the heat and of the medians.", "This cell is nearly made up of copies of a smaller one, whose branches it folds together, so tunnelling's share isn't settled. In our test, on structures that a learned potential relaxed and with its forces, practically pure MgO, Si and AlN in cells of 16 to 64 atoms got 11 to 25% less conductivity than in their own cells, and up to 22% of it counted as tunnelling, against under 1%.", "An element's sites are numbered in the order in which the structure lists them.", "Wavevectors q are in the reciprocal axes of the conventional cell.", "The vibrations are calculated without spin–orbit coupling, which can shift them with such heavy atoms.", "The remaining notes are on the crystal's structure and ground state.", "The gap of an oxide of Zn, Cd, In or tetravalent Sn in r²SCAN is often half the real one."], "values": {"conductivity_W_per_m_K": 6.0, "conductivity_by_axis_W_per_m_K": {"a": 7.1, "b": 7.1, "c": 3.7}, "isotopically_pure_conductivity_W_per_m_K": 6.0, "conductivity_in_100_nm_grains_W_per_m_K": 4.0, "conductivity_by_axis_within_one_100_nm_grain_W_per_m_K": {"a": 4.9, "b": 4.9, "c": 2.2}, "frequency_below_which_heat_is_carried_in_100_nm_grains_cm-1": {"50%": 83, "90%": 221}, "percent_of_heat_by_the_lowest_three_branches_in_100_nm_grains": 56, "lattice_thermal_diffusivity_mm2_per_s": 2.2, "isochoric_heat_capacity_MJ_per_m3_K": 2.77, "heat_carriers": {"median_free_path_nm": 41, "median_speed_km_per_s": 2.9, "median_lifetime_ps": 13, "percent_of_heat_capacity_that_carries_half_the_heat": 0.65}, "frequency_below_which_heat_is_carried_cm-1": {"50%": 58, "90%": 177}, "percent_of_heat_by_frequency_cm-1": {"0 to 50": 38, "50 to 100": 37, "100 to 150": 10, "150 to 200": 6, "200 to 250": 2, "250 to 300": 0, "over 300": 5}, "percent_of_heat_by_branch": {"1": 14, "2": 30, "3": 24, "4": 10, "5": 1, "6": 1, "7 to 48": 20}, "modes_that_carry_the_most_heat": [{"branch": 3, "at": "q = (1/7, 0, 0)", "equivalent_wavevectors": 6, "frequency_cm-1": 50, "speed_km_per_s": 5.8, "lifetime_ps": 29, "percent_of_heat": 9.2}, {"branch": 2, "at": "q = (0, 1/7, 1/3)", "equivalent_wavevectors": 6, "frequency_cm-1": 34, "speed_km_per_s": 3.1, "lifetime_ps": 60, "percent_of_heat": 4.4}, {"branch": 2, "at": "q = (1/7, 0, 0)", "equivalent_wavevectors": 6, "frequency_cm-1": 28, "speed_km_per_s": 3.3, "lifetime_ps": 43, "percent_of_heat": 4.4}, {"branch": 1, "at": "q = (0, 1/7, 1/3)", "equivalent_wavevectors": 6, "frequency_cm-1": 34, "speed_km_per_s": 3.0, "lifetime_ps": 60, "percent_of_heat": 4.2}, {"branch": 3, "at": "q = (1/7, 0, 1/3)", "equivalent_wavevectors": 6, "frequency_cm-1": 56, "speed_km_per_s": 5.2, "lifetime_ps": 20, "percent_of_heat": 4.2}, {"branch": 3, "at": "q = (0, 0, 1/3)", "equivalent_wavevectors": 2, "frequency_cm-1": 32, "speed_km_per_s": 4.6, "lifetime_ps": 68, "percent_of_heat": 3.9}, {"branch": 4, "at": "q = (1/7, 1/7, 0)", "equivalent_wavevectors": 6, "frequency_cm-1": 83, "speed_km_per_s": 5.0, "lifetime_ps": 14, "percent_of_heat": 2.4}, {"branch": 2, "at": "q = (1/7, 0, 2/3)", "equivalent_wavevectors": 6, "frequency_cm-1": 50, "speed_km_per_s": 2.9, "lifetime_ps": 42, "percent_of_heat": 2.2}], "heat_capacity_weighted_anharmonic_linewidth_percent_of_frequency": 2.8, "cubic_forces_at_classical_thermal_displacements_percent_of_harmonic": 18, "four_phonon_percent_of_heat_carrying_phonons_scattering": 6, "tunnelling_percent_of_conductivity": null}, "structure": {"cell": {"a": 6.545, "c": 16.347}, "sites": [["Na", "3a", 0, 0, 0], ["Na", "9e", 0.5, 0, 0], ["Tl", "3b", 0, 0, 0.5], ["In", "9d", 0.5, 0, 0.5], ["O", "6c", 0, 0, 0.238], ["O", "18h", 0.1614, 0.8386, 0.094]], "relaxed_in": "r²SCAN", "starting_structure": "a calculated one from the Alexandria database"}, "ground_state": {"method": "r²SCAN", "program": "dft", "energy_above_hull_meV_per_atom": 5, "magnetic_order": "none"}, "notes_on_the_results": {"notes": ["The conductivity would be 6% higher without four-phonon scattering, and unchanged in the relaxation-time approximation.", "Our own correction for the longest sound waves, which phono3py's mesh samples poorly, gives 14% of the conductivity.", "The grains' walls are taken to scatter every phonon. The conductivity in grains includes 0.45 W/(m K) of tunnelling, which was calculated again with the walls' scattering added to the modes' widths. The values by axis within one grain include tunnelling.", "Tunnelling isn't calculated again for the mean values without four-phonon scattering and with one isotope of each element, but is held at 0.45 W/(m K).", "By the fitted force constants, the lowest optical mode at Γ is 81 cm⁻¹, moving the atoms mostly along c, with 65% of its kinetic energy on Tl and 27% on In; and the lowest mode of the waves that double the cell, at q = (0, 0, 3/2), is 56 cm⁻¹, moving the atoms mostly perpendicular to c, with 50% of its kinetic energy on In, 36% on Tl and 14% on O (10% on O2). A mode can be low because its atoms are heavy, so these shares needn't show which atom is held most loosely.", "A separate calculation of its harmonic spectrum, by frozen waves, found no imaginary mode at its own wavevectors."]}, "run_times": {"this_property": ["Drawing of randomly displaced supercells: 2 s on 4 vCPUs (Intel Xeon).", "r²SCAN single point, 86 runs: from 5 s (48 atoms, 12 k-points) to 47 s (64 atoms, 9 k-points) on 16 vCPUs, summing to 22 min.", "r²SCAN single point, 2 runs (48 atoms, 9 k-points): 26 s each on 4 vCPUs (Intel Xeon).", "r²SCAN DFPT permittivity and Born charges with their ground state (16 atoms, 4×4×4 k-mesh, further k-points of its own for the field's response): 40 s on 16 vCPUs (Intel Xeon).", "phono3py and FourPhonon, phonon Boltzmann transport with three-phonon scattering and randomly sampled four-phonon processes, after a fit of force constants to given forces (16 atoms, 441 three-phonon q-points): 3.2 min on 16 vCPUs (AMD EPYC).", "Together these used 7.0 vCPU-hours."]}}